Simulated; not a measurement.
{"formula": "Pd8GaSe2", "space_group": "P-1", "property": "orbital make-up of the electronic states", "method": {"name": "r²SCAN, with Löwdin's projections of the states", "program": "our DFT code", "known_error": "In our tests on 61 crystals, our DFT code and VASP agreed within 0.05 eV on a centre and 1 point on a share nine times in ten, but another choice of orbitals often changes a share by 10 to 60% of itself, and typically moves a centre by 0.1 eV, or by 0.3 for an early metal's d and 0.7 for a metal's p."}, "notes": ["Our DFT code projects the states on free atoms' orbitals, made orthogonal by Löwdin's method, and our own script averages over energy, so counts and shares are approximate.", "A shell's centre is the mean energy of the middle 80% of its filled states, over all its element's atoms, and its marks are the means around their 10% and 90% points. Its count includes its share of the bonds, so a formally empty shell has one too.", "Energies are from the Fermi level, and states are counted down to −12 eV, or −17 for Ga 4s, Ga 4p and Se 4p. A shell may have gaps between its marks, so its centre is a mean and needn't be a level. Weight in a distant band can pull a mark far out, and the centre too.", "Densities of states are of both spins, and are converged to about 5%, except beside narrow peaks and in dips. Those at the Fermi level are averaged over about 0.1 eV, so beside a steep edge they take in its tail.", "The rest of the states lies in shells that aren't named, such as most elements' outer s, or in no orbital, as between the atoms. Most metals' empty p shells aren't projected on, so their neighbours' counts and shares take in part of that weight.", "These states are calculated without spin–orbit coupling, which would split Se 4p."], "structure": {"cell": {"a": 4.186, "b": 6.385, "c": 7.426, "alpha": 113.06, "beta": 106.51, "gamma": 91.97}, "sites": [["Pd", "2i", 0.1121, 0.4523, 0.1768], ["Pd", "2i", 0.1804, 0.9673, 0.352], ["Pd", "2i", 0.3001, 0.7123, 0.6366], ["Pd", "2i", 0.4744, 0.1846, 0.9343], ["Ga", "1a", 0, 0, 0], ["Se", "2i", 0.2981, 0.3311, 0.6613]], "relaxed_in": "r²SCAN", "starting_structure": "a calculated one from the Alexandria database"}, "values": {"filled_shells": {"Pd 4d": {"electrons_per_atom": 9.3, "centre_eV": -2.75, "lower_mark_eV": -4.9, "upper_mark_eV": -1.0}, "Ga 4s": {"electrons_per_atom": 1.2, "centre_eV": -7.24, "lower_mark_eV": -8.3, "upper_mark_eV": -2.1}, "Ga 4p": {"electrons_per_atom": 2.1, "centre_eV": -3.65, "lower_mark_eV": -5.6, "upper_mark_eV": -0.8}, "Se 4p": {"electrons_per_atom": 4.2, "centre_eV": -5.54, "lower_mark_eV": -6.9, "upper_mark_eV": -1.1}}, "states_at_the_fermi_level_per_eV_per_atom": 0.45, "mean_states_per_eV_per_atom_in_ranges_from_the_fermi_level": {"−1.5 to 0 eV": 1.01, "−0.3 to 0 eV": 0.49, "0 to 0.3 eV": 0.41, "0 to 1.5 eV": 0.36}, "shares_at_the_fermi_level_percent": {"Pd 4d": 59, "Se 4p": 22, "Ga 4p": 6, "Ga 4s": 1, "the rest": 11}, "states_at_the_fermi_level_per_eV_per_atom_of_its_element": {"Pd 4d": 0.36, "Ga 4s": 0.07, "Ga 4p": 0.27, "Se 4p": 0.55}}, "ground_state": {"method": "r²SCAN", "program": "our DFT code", "energy_above_hull_meV_per_atom": 47, "magnetic_order": "none"}, "notes_on_the_results": {"notes": ["Within 1.5 eV of the Fermi level the density of states, per eV and atom and averaged over about 0.1 eV, is highest (1.63) at −1.10 eV. Within 1.5 eV of the Fermi level it is lowest (0.16) at +1.45 eV."]}, "run_times": {"this_property": ["Our DFT code, r²SCAN single point with density of states (11 atoms, 324 k-points, 1,920-point k-mesh for the density of states): 85 s on 16 vCPUs (AMD EPYC)."]}}